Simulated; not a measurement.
{"formula": "RbIBr2", "space_group": "P6_3/mmc", "property": "spin–orbit splittings at the band edges", "method": {"name": "r²SCAN with spin–orbit coupling", "program": "dft", "known_error": "In our tests on 11 semiconductors with no atom heavier than tellurium, r²SCAN's split-off energies were typically 5% under the measured ones (in Carrier and Wei, arXiv:cond-mat/0403409), while its gaps are usually too narrow, and its spin splittings have had only one test against measurement (Sakano et al., arXiv:1205.3005)."}, "notes": ["The bands, and so the gap, were made self-consistent with spin–orbit coupling, with no atom moved.", "The crystal has an inversion, which with time reversal keeps every level twofold, so no band's spins are split.", "The remaining notes are on the crystal's structure and ground state.", "The gap of a halide in r²SCAN+rVV10 is typically 25 to 35% too narrow, by our tests.", "With spin–orbit coupling a gap in r²SCAN+rVV10 is usually too narrow, so it needn't be nearer the real one than the gap without."], "caution": "The crystal's structure or ground state is in some doubt; see the notes after the results.", "values": {"r²SCAN_gap_without_the_coupling_eV": 2.2, "r²SCAN_gap_with_the_coupling_eV": 1.95, "valence_top_at": "Γ", "conduction_bottom_at": "Γ", "valence_spin_splitting_meV": 0, "valence_spin_splitting_coefficient_α_eV_Å": 0, "conduction_spin_splitting_meV": 0, "conduction_spin_splitting_coefficient_α_eV_Å": 0}, "structure": {"cell": {"a": 5.457, "c": 16.212}, "sites": [["Rb", "2a", 0, 0, 0], ["I", "2c", "1/3", "2/3", 0.25], ["Br", "4f", "1/3", "2/3", 0.0822]], "relaxed_in": "r²SCAN+rVV10", "starting_structure": "a calculated one from the Alexandria database"}, "ground_state": {"method": "r²SCAN+rVV10", "program": "dft", "energy_above_hull_meV_per_atom": 106, "magnetic_order": "none"}, "notes_on_the_results": {"notes": ["Without the coupling, neither edge is a threefold level that lies clear of the other bands, so no split-off energy is given.", "The remaining notes are on the crystal's structure and ground state.", "The crystal lies 106 meV per atom above another structure of this formula, one from our own calculations in space group Pnma."]}, "run_times": {"this_property": ["r²SCAN single point, 2 runs (8 atoms): 8 s (50 k-points) and 8 s (147 k-points) on 4 vCPUs.", "r²SCAN single point with band energies, 2 runs (8 atoms, 50 k-points): 5 s (bands at 3 k-points) and 19 s (bands at 38 k-points) on 4 vCPUs.", "r²SCAN+SOC single point with band energies (8 atoms, 50 k-points, with a search for the band edges over many further k-points): 4 s on 16 vCPUs (AMD EPYC).", "Together these used 3.7 vCPU-minutes."]}}